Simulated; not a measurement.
{"formula": "Y2MgZn6", "space_group": "P-3m1", "property": "plasma frequency and Fermi velocity", "method": {"name": "r²SCAN", "program": "The DFT code and BoltzTraP2 26.3.1", "known_error": "In our tests on 28 metals, its plasma frequencies missed the measured ones by 13% in the median and were mostly too high, most of all in the magnets Fe and FeSn, at 1.7 and 2.6 times the measured."}, "notes": ["BoltzTraP2 interpolated the bands from 1032 irreducible k-points. The sums over the Fermi surface are at 300 K, without spin–orbit coupling. The plasma frequency is Drude's, unscreened. All electrons are taken to have one mean free path λ, which isn't calculated. Correlations that make electrons heavier are left out."], "structure": {"cell": {"a": 5.762, "c": 5.843}, "sites": [["Y", "2d", "1/3", "2/3", 0.1478], ["Mg", "1a", 0, 0, 0], ["Zn", "6i", 0.1816, 0.8184, 0.6543]], "relaxed_in": "r²SCAN", "starting_structure": "a calculated one from the Alexandria database"}, "values": {"plasma_frequency_eV": 5.09, "rms_fermi_velocity_1e5_m_per_s": 5.35, "resistivity_times_mean_free_path_1e-16_ohm_m2": 11.0, "lowest_plasma_frequency_eV": 4.96, "highest_plasma_frequency_eV": 5.16, "resistivity_times_mean_free_path_along_best_axis_1e-16_ohm_m2": 10.9, "resistivity_times_mean_free_path_along_worst_axis_1e-16_ohm_m2": 11.2}, "ground_state": {"method": "r²SCAN", "program": "dft", "energy_above_hull_meV_per_atom": 79, "magnetic_order": "none"}, "notes_on_the_results": {"notes": ["The plasma frequency is 5.16 eV in the ab plane and 4.96 along c, with a root mean square of 5.09. On their own k-mesh, these sums have 0.65 states per eV and atom at the Fermi level.", "The resistivity times λ is 10.9 × 10⁻¹⁶ Ω m² in the ab plane and 11.2 along c, with a harmonic mean of 11.0."]}, "run_times": {"this_property": ["r²SCAN single point with band energies (9 atoms, 336 k-points, bands at 62 k-points): 15 s on 4 vCPUs (AMD EPYC).", "r²SCAN single point with band energies, 6 runs (9 atoms, 336 k-points): from 6 s (bands at 165 k-points) to 18 s (bands at 320 k-points) on 16 vCPUs (AMD EPYC), summing to 81 s.", "BoltzTraP2, band interpolation and Boltzmann transport, 4 runs (9 atoms, 7 bands): from 8 s (62 irreducible k-points) to 15 s (1,032 irreducible k-points) on 4 vCPUs (AMD EPYC), summing to 42 s.", "Together these used 25 vCPU-minutes."]}}